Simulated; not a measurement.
{"formula": "Mg3IrZn2", "space_group": "P2/m", "property": "plasma frequency and Fermi velocity", "method": {"name": "r²SCAN", "program": "The DFT code and BoltzTraP2 26.3.1", "known_error": "In our tests on 28 metals, its plasma frequencies missed the measured ones by 13% in the median and were mostly too high, most of all in the magnets Fe and FeSn, at 1.7 and 2.6 times the measured."}, "notes": ["BoltzTraP2 interpolated the bands from 1480 irreducible k-points. The sums over the Fermi surface are at 300 K, without spin–orbit coupling. The plasma frequency is Drude's, unscreened. All electrons are taken to have one mean free path λ, which isn't calculated. Correlations that make electrons heavier are left out."], "structure": {"cell": {"a": 4.441, "b": 3.216, "c": 7.109, "beta": 108.07}, "sites": [["Mg", "1a", 0, 0, 0], ["Mg", "2m", 0.3364, 0, 0.6781], ["Ir", "1e", 0.5, 0.5, 0], ["Zn", "2n", 0.1651, 0.5, 0.3222]], "relaxed_in": "r²SCAN", "starting_structure": "a calculated one from the Alexandria database"}, "values": {"plasma_frequency_eV": 5.9, "rms_fermi_velocity_1e5_m_per_s": 8.79, "resistivity_times_mean_free_path_1e-16_ohm_m2": 12.8, "lowest_plasma_frequency_eV": 4.73, "highest_plasma_frequency_eV": 6.9, "resistivity_times_mean_free_path_along_best_axis_1e-16_ohm_m2": 9.78, "resistivity_times_mean_free_path_along_worst_axis_1e-16_ohm_m2": 18.7}, "ground_state": {"method": "r²SCAN", "program": "dft", "energy_above_hull_meV_per_atom": 112, "magnetic_order": "none"}, "notes_on_the_results": {"notes": ["The plasma frequency is 6.90 eV along a, 5.87 normal to the ab plane and 4.73 along b, with a root mean square of 5.90. On their own k-mesh, these sums have 0.28 states per eV and atom at the Fermi level.", "The resistivity times λ is 9.78 × 10⁻¹⁶ Ω m² along a, 12.7 normal to the ab plane and 18.7 along b, with a harmonic mean of 12.8.", "The remaining notes are on the crystal's structure and ground state.", "The crystal's structure is within 0.1 Å of space group Cmmm."]}, "run_times": {"this_property": ["r²SCAN single point with band energies (6 atoms, 432 k-points, bands at 220 k-points): 28 s on 4 vCPUs (Intel Xeon).", "r²SCAN single point with band energies, 4 runs (6 atoms, 432 k-points): from 8 s (bands at 570 k-points) to 16 s (bands at 320 k-points) on 16 vCPUs, summing to 45 s.", "BoltzTraP2, band interpolation and Boltzmann transport, 3 runs (6 atoms, 5 bands): from 11 s (570 irreducible k-points) to 17 s (1,480 irreducible k-points) on 4 vCPUs (AMD EPYC), summing to 41 s.", "Together these used 17 vCPU-minutes."]}}